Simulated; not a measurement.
{"formula": "SrMnTaO5", "space_group": "C2/c", "property": "band gap", "method": {"name": "HSE06, without phonons or spin–orbit coupling, but for the values that name the coupling", "program": "dft", "known_error": "In our tests on 44 magnetic insulators of 3d metals, HSE06 missed the measured gap, mostly an edge of absorption, by 0.7 eV on average, and was usually too wide."}, "notes": ["HSE06's band edges were sought on its k-mesh, at points where the ground state's bands lie at or near their edges, and where its own levels pointed to a narrower gap. So a place that symmetry doesn't fix is usually taken from those bands, and is only rough.", "Excitations within a partly filled d shell can absorb light far below this gap.", "That is with the moments along c, and is only an estimate, since a magnet's band edges may be other states in the two methods.", "Coordinates of k are in the reciprocal axes of the conventional cell.", "The remaining notes are on the crystal's structure and ground state.", "r²SCAN+U can choose the wrong magnetic order, or give one to a crystal that really has none."], "structure": {"cell": {"a": 6.428, "b": 9.524, "c": 7.488, "beta": 110.08}, "sites": [["Sr", "4e", 0, 0.3253, 0.25], ["Mn", "4e", 0, 0.6728, 0.25], ["Ta", "4a", 0, 0, 0], ["O", "4e", 0, 0.0629, 0.25], ["O", "8f", 0.0693, 0.1986, 0.5877], ["O", "8f", 0.1791, 0.4575, 0.9243]], "relaxed_in": "r²SCAN+U (U = 1.7 eV on Mn)", "starting_structure": "a calculated one from the Alexandria database"}, "values": {"band_gap_eV": 2.89, "gap_type": "indirect", "valence_top_at": "Γ", "conduction_bottom_at": "zone-boundary point k = (0, 1, 0.5)", "least_direct_gap_eV": 2.96, "least_direct_gap_at": "near k = (0.18, 1, −0.45)", "band_gap_with_spin_orbit_eV": 2.89, "sizes_of_the_largest_moments_within_atomic_spheres_μB": {"Mn": 3.19}}, "ground_state": {"method": "r²SCAN+U", "program": "dft", "energy_above_hull_meV_per_atom": 100, "band_gap_eV": 1.51, "band_gap_with_spin_orbit_eV": 1.5, "magnetic_order": "antiferromagnetic"}, "notes_on_the_results": {"notes": ["Spin–orbit coupling doesn't change the gap in r²SCAN+U on this structure, and so is taken not to change HSE06's."]}, "run_times": {"this_property": ["HSE06 single point with band energies (16 atoms, 45 k-points, bands at 7 k-points, spin-polarised): 60 s on 16 vCPUs (AMD EPYC)."]}}